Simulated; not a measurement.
{"formula": "TaNbS", "space_group": "P4/nmm", "property": "electric field gradients and quadrupole couplings", "method": {"name": "r²SCAN", "program": "dft", "known_error": "In our tests on 74 crystals, 83 quadrupole couplings of various elements lay typically 10% from the measured ones, and within 25% four times in five, though small ones can be far off."}, "notes": ["The gradients are for atoms at rest. Vzz is the tensor's principal value of largest size. A coupling is the size of eQVzz/h, for the isotope's tabulated quadrupole moment Q (Stone, IAEA, INDC(NDS)-0833, 2021).", "Spin–orbit coupling is left out, which can move the gradients at and beside Ta. In our tests it moved some heavy elements' by next to nothing, and Bi's in Bi₂Se₃ by over half."], "caution": "Some of these results are doubtful; see the notes after them.", "structure": {"origin_choice": 2, "cell": {"a": 3.33, "c": 9.358}, "sites": [["Ta", "2c", 0.25, 0.25, 0.0838], ["Nb", "2c", 0.25, 0.25, 0.7306], ["S", "2c", 0.25, 0.25, 0.3689]], "relaxed_in": "r²SCAN", "starting_structure": "a calculated one from the Open Quantum Materials Database"}, "values": {"sites": {"Ta": {"Vzz_1e21_V_per_m2": 15.4, "asymmetry": 0.0, "isotope": "181Ta", "quadrupole_coupling_size_MHz": 1179, "highest_NQR_line_MHz": 253}, "Nb": {"Vzz_1e21_V_per_m2": 0.87, "asymmetry": 0.0, "Vzz_axis": "along c", "isotope": "93Nb", "quadrupole_coupling_size_MHz": 6.72, "highest_NQR_line_MHz": 1.12}, "S": {"Vzz_1e21_V_per_m2": 1.69, "asymmetry": 0.0, "isotope": "33S", "quadrupole_coupling_size_MHz": 2.84, "highest_NQR_line_MHz": 1.42}}}, "ground_state": {"method": "r²SCAN", "program": "dft", "energy_above_hull_meV_per_atom": 9, "magnetic_order": "none"}, "notes_on_the_results": {"notes": ["By Löwdin's projections, Nb's d orbitals hold 4.30 electrons, and dxy + dx²−y² − (dxz + dyz)/2 − dz² is −0.20, with z along the axis of Vzz. These counts move charge from anions to cations, so they compare only between sites with like neighbours, and to about 0.03 electron. A positive imbalance makes Vzz more positive, but uneven p orbitals, which aren't counted, often outweigh it.", "At Ta and S, a coarser mesh of k-points may change the gradient by up to a quarter, or by 0.04 × 10²¹ V/m² where it is small."]}, "run_times": {"this_property": ["r²SCAN single point with electric field gradients (6 atoms, 3,888 k-points): 10 s on 16 vCPUs (AMD EPYC).", "r²SCAN single point with electric field gradients (6 atoms, 1,800 k-points): 17 s on 4 vCPUs (AMD EPYC).", "r²SCAN single point (6 atoms, 864 k-points): 13 s on 4 vCPUs (AMD EPYC).", "Together these used 4.7 vCPU-minutes."]}}